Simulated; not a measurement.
{"formula": "B6H10", "space_group": "Cmc2_1", "property": "band gap under pressure", "method": {"name": "r²SCAN+rVV10, from cells of slightly less and more volume with the shape and atoms relaxed, at 0 K", "program": "dft", "known_error": "In our tests of r²SCAN on nine mostly stiff crystals without moments, the gap's dE/d ln V was on average 1.0 eV from the measured one and its dE/dP 7 meV per GPa, though a soft crystal's error per GPa can be many times that."}, "notes": ["Its molecules, chains or layers are only weakly bound to one another, so the modulus, and any slope per GPa, is rough.", "The remaining notes are on the crystal's structure and ground state.", "A real form can lie above another if it is made at high pressure or temperature. DFT can also misrank two forms, as r²SCAN puts rutile above anatase, and hcp Co above bcc.", "In a crystal of molecules, the gap in r²SCAN+rVV10 was typically 35 to 45% narrower than by G₀W₀ in our tests."], "structure": {"cell": {"a": 7.489, "b": 9.012, "c": 8.327}, "sites": [["B", "4a", 0, 0.1931, 0], ["B", "4a", 0, 0.2526, 0.1992], ["B", "8b", 0.1094, 0.4302, 0.2022], ["B", "8b", 0.188, 0.2892, 0.0803], ["H", "4a", 0, 0.0699, 0.9506], ["H", "4a", 0, 0.1671, 0.3076], ["H", "8b", 0.1267, 0.2663, 0.9272], ["H", "8b", 0.1653, 0.2601, 0.5777], ["H", "8b", 0.1795, 0.4357, 0.0558], ["H", "8b", 0.2153, 0.4769, 0.2954]], "relaxed_in": "r²SCAN+rVV10", "starting_structure": "a calculated one from the Materials Project"}, "values": {"gap_slope_with_pressure_meV_per_GPa": -193, "gap_slope_with_log_volume_eV": 1.54, "least_direct_gap_slope_with_log_volume_eV": 1.54, "hydrostatic_bulk_modulus_GPa": 8.0}, "ground_state": {"method": "r²SCAN+rVV10", "program": "dft", "energy_above_hull_meV_per_atom": 47, "band_gap_eV": 3.99, "magnetic_order": "none"}, "notes_on_the_results": {"notes": ["With 2% less and more volume (steps of 0.02 in ln V), and the shape and atoms relaxed, the pressure changes by +0.17 and −0.15 GPa, which is a bulk modulus of 8.0 GPa. Each 1% of volume changes a by 0.38%, b by 0.29% and c by 0.33%.", "The r²SCAN+rVV10 gap changes by −31 meV when squeezed and by +31 meV when stretched, so dE/d ln V is 1.54 eV and dE/dP is −193.1 meV per GPa.", "The gap stays direct, so the least direct gap has nearly the same slope.", "The remaining notes are on the crystal's structure and ground state.", "Another structure of this formula, one from the Materials Project in space group P2_1/c, made of separate B₉H₁₅ molecules, lies 29 meV per atom below the crystal."]}, "run_times": {"this_property": ["r²SCAN+rVV10 relaxation in a fixed cell, 6 runs (32 atoms, 144 k-points): from 12 s (1 step) to 43 s (8 steps) on 16 vCPUs, summing to 2.2 min.", "r²SCAN+rVV10 single point with band energies, 3 runs (32 atoms, 32 k-points, bands at 39 k-points): 7 to 11 s each on 16 vCPUs, summing to 26 s.", "Together these used 42 vCPU-minutes."]}}